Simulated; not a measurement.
{"formula": "NbSeCl3", "space_group": "P2/c", "property": "spin–orbit splittings at the band edges", "method": {"name": "r²SCAN with spin–orbit coupling", "program": "dft", "known_error": "In our tests on 11 semiconductors with no atom heavier than tellurium, r²SCAN's split-off energies were typically 5% under the measured ones (in Carrier and Wei, arXiv:cond-mat/0403409), while its gaps are usually too narrow, and its spin splittings have had only one test against measurement (Sakano et al., arXiv:1205.3005)."}, "notes": ["The bands, and so the gap, were made self-consistent with spin–orbit coupling, with no atom moved.", "The crystal has an inversion, which with time reversal keeps every level twofold, so no band's spins are split.", "Coordinates of k are in the reciprocal axes of the conventional cell."], "caution": "The crystal's structure or ground state is in some doubt; see the notes after the results.", "values": {"r²SCAN_gap_without_the_coupling_eV": 1.03, "r²SCAN_gap_with_the_coupling_eV": 1.03, "valence_top_at": "zone-boundary point k = (0, 0.5, 0)", "conduction_bottom_at": "zone-boundary point k = (0.5, 0.5, 0)", "valence_spin_splitting_meV": 0, "valence_spin_splitting_coefficient_α_eV_Å": 0, "conduction_spin_splitting_meV": 0, "conduction_spin_splitting_coefficient_α_eV_Å": 0}, "structure": {"cell": {"a": 6.255, "b": 6.715, "c": 11.932, "beta": 98.67}, "sites": [["Nb", "4g", 0.0732, 0.145, 0.1459], ["Se", "4g", 0.1719, 0.429, 0.3016], ["Cl", "4g", 0.1563, 0.1793, 0.5446], ["Cl", "4g", 0.2508, 0.0507, 0.8046], ["Cl", "4g", 0.3612, 0.2905, 0.0673]], "relaxed_in": "r²SCAN+rVV10", "starting_structure": "a measured one from the Crystallography Open Database"}, "ground_state": {"method": "r²SCAN+rVV10", "program": "dft", "energy_above_hull_meV_per_atom": 0, "magnetic_order": "none"}, "notes_on_the_results": {"notes": ["Without the coupling, neither edge is a threefold level that lies clear of the other bands, so no split-off energy is given.", "The remaining notes are on the crystal's structure and ground state.", "At its size, the gap in r²SCAN+rVV10 is typically 20 to 40% too narrow, by our tests, and can be under half the real one."]}, "run_times": {"this_property": ["r²SCAN single point (20 atoms, 24 k-points): 12 s on 4 vCPUs (AMD EPYC).", "r²SCAN single point (20 atoms, 90 k-points): 11 s on 16 vCPUs (AMD EPYC).", "r²SCAN single point with band energies, 2 runs (20 atoms, 24 k-points): 15 s (bands at 33 k-points) and 19 s (bands at 76 k-points) on 16 vCPUs (AMD EPYC).", "r²SCAN single point with band energies (20 atoms, 24 k-points, bands at 8 k-points): 16 s on 4 vCPUs (AMD EPYC).", "r²SCAN+SOC single point with band energies (20 atoms, 24 k-points, with a search for the band edges over many further k-points): 24 s on 16 vCPUs (AMD EPYC).", "Together these used 20 vCPU-minutes."]}}